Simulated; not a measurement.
{"formula": "Cu3Sn(PO4)4", "space_group": "Pm", "property": "effective masses", "method": {"name": "r²SCAN without spin–orbit coupling or phonons, as the bare bands' conductivity masses, averaged over each edge's carriers at 300 K", "program": "The DFT code and BoltzTraP2 26.3.1", "known_error": "We have no test on magnets, whose masses depend strongly on the functional."}, "notes": ["A carrier's mass is the harmonic mean over directions.", "The distance to the next band is the least at one k-point, among the states within 0.1 eV of the edge.", "The moments are held in their order, which a real crystal may have lost at 300 K. Another order, even of nearly the same energy, can halve or double a heavy mass.", "Values are capped at 50 mₑ. A heavier mass is only rough, and the interpolation's noise can make it far too light.", "The remaining notes are on the crystal's structure and ground state.", "r²SCAN can choose the wrong magnetic order, or give one to a crystal that really has none."], "caution": "Some of these results are doubtful; see the notes after them.", "values": {"electron_mass_mₑ": 1.4, "electron_masses_by_direction_mₑ": {"along b": 0.47, "at 2° from c": "over 50", "at 2° from the normal to the bc plane": "over 50"}, "electron_density_of_states_mass_mₑ": 6.1, "effective_density_of_conduction_states_at_300_K_per_cm3": 3.8e+20, "distance_to_the_next_conduction_band_of_its_spin_eV": 0.11, "hole_mass_mₑ": 2.6, "hole_masses_by_direction_mₑ": {"along b": 1.1, "normal to the ab plane": 4.3, "along a": "over 50"}, "hole_density_of_states_mass_mₑ": 4.7, "effective_density_of_valence_states_at_300_K_per_cm3": 2.6e+20, "distance_to_the_next_valence_band_of_its_spin_eV": 0.14}, "structure": {"cell": {"a": 5.027, "b": 5.987, "c": 9.917, "beta": 92.35}, "sites": [["Cu", "1a", 0, 0, 0], ["Cu", "1a", 0.243, 0, 0.4977], ["Cu", "1b", 0.5023, 0.5, 0.8861], ["Sn", "1b", 0.8362, 0.5, 0.403], ["P", "1a", 0.4342, 0, 0.8051], ["P", "1a", 0.8019, 0, 0.2883], ["P", "1b", 0.2995, 0.5, 0.59], ["P", "1b", 0.961, 0.5, 0.0789], ["O", "1a", 0.0993, 0, 0.3221], ["O", "1a", 0.1347, 0, 0.8309], ["O", "1a", 0.4632, 0, 0.6527], ["O", "1a", 0.76, 0, 0.1345], ["O", "1b", 0.031, 0.5, 0.2321], ["O", "1b", 0.2631, 0.5, 0.7407], ["O", "1b", 0.5934, 0.5, 0.5608], ["O", "1b", 0.6564, 0.5, 0.0583], ["O", "2c", 0.0946, 0.299, 0.0132], ["O", "2c", 0.1354, 0.3084, 0.5175], ["O", "2c", 0.5842, 0.2, 0.8712], ["O", "2c", 0.6602, 0.2052, 0.3507]], "relaxed_in": "r²SCAN", "starting_structure": "a calculated one from the Materials Project"}, "ground_state": {"method": "r²SCAN", "program": "dft", "energy_above_hull_meV_per_atom": 80, "magnetic_order": "antiferromagnetic"}, "notes_on_the_results": {"notes": ["Electrons: 0.47 mₑ along b, 75 at 2° from c and 610 at 2° from the normal to the bc plane, with a harmonic mean of 1.40. Their density-of-states mass, with all bands and valleys, is 6.10 mₑ. At the edge's own wavevector, the next band of its spin lies 0.14 eV higher. Among the states within 0.1 eV of the edge, that vertical distance falls to about 0.11 eV.", "Holes: 1.07 mₑ along b, 4.33 normal to the ab plane and 120 along a, with a harmonic mean of 2.56. Their density-of-states mass, with all bands and valleys, is 4.73 mₑ. At the edge's own wavevector, the next band of its spin lies 0.39 eV lower. Among the states within 0.1 eV of the edge, that vertical distance falls to about 0.14 eV.", "The gap of these bands, 0.32 eV, is well under HSE06's, 1.45, but HSE06 can overstate the gaps of such compounds, so either may be the nearer.", "The real crystal may be a metal, without these band edges.", "The magnetic cell is twice as large as the crystal's primitive cell. That folds the bands, so the next band can be the same one, brought from another wavevector.", "The remaining notes are on the crystal's structure and ground state.", "Without a U, the gap in r²SCAN of a compound with moments on an open d shell can be several times too narrow."]}, "run_times": {"this_property": ["r²SCAN single point with band energies, 8 runs (48 atoms, 64 k-points, spin-polarised): from 2.1 min (bands at 36 k-points) to 5.9 min (bands at 236 k-points) on 16 vCPUs (AMD EPYC), summing to 33 min.", "BoltzTraP2, band interpolation and Boltzmann transport (48 atoms, 16 bands, 488 irreducible k-points): 9 s on 4 vCPUs (AMD EPYC).", "Together these used 8.9 vCPU-hours."]}}